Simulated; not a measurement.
{"formula": "RaYCuFeO5", "space_group": "P4mm", "property": "orbital make-up of the electronic states", "method": {"name": "r²SCAN+U (U = 3 eV on Cu and 2.5 eV on Fe), with Löwdin's projections of the states", "program": "our DFT code", "known_error": "In our tests on eleven compounds of Cr to Ni, VASP's U, which acts on other orbitals than our DFT code's, gave the d states 1 to 9 points more of the valence edge, in one made the lowest empty state another band's, and moved the d states' centre up by up to 0.4 eV and the anion's p down by up to 0.6 in the five where those were compared, while another choice of orbitals often changes a share by 10 to 60% of itself."}, "notes": ["Our DFT code projects the states on free atoms' orbitals, made orthogonal by Löwdin's method, and our own script averages over energy, so counts and shares are approximate.", "A shell's centre is the mean energy of the middle 80% of its filled states, over all its element's atoms, and its marks are the means around their 10% and 90% points. Its count includes its share of the bonds, so a formally empty shell has one too.", "What a shell has below the lowest energy that is counted, as in the 2s bands of N, O and F, is left out, so its count can be short.", "Energies are from the valence-band top, and states are counted down to −12 eV. A shell may have gaps between its marks, so its centre is a mean and needn't be a level. Weight in a distant band can pull a mark far out, and the centre too.", "The U lowers the filled states of the shell that it acts on and raises the empty ones, so these figures depend on its size.", "The shares of the highest filled and the lowest empty state are means over any states that are degenerate with them. Those within 0.3 eV can differ, since a flatter band nearby can outweigh that state.", "The rest of the states lies in shells that aren't named, such as most elements' outer s, or in no orbital, as between the atoms. Most metals' empty p shells aren't projected on, so their neighbours' counts and shares take in part of that weight.", "The empty d shell of Ra is projected on for the shares, and not for the counts.", "The d shells of Ra and Y are wide enough to take in part of the neighbours' states, so their weight in the filled states can be too high.", "The values leave out spin–orbit coupling.", "The remaining notes are on the crystal's structure and ground state.", "One compound that might be among its lowest competing phases, Ra₁₄Y₇Cu₂₀O₄₂ (structure by analogy, space group P1, with 83 atoms in its primitive cell), went uncalculated, so the energy above the hull may be too low.", "Nearly all the compounds of Ra from which the hull is built are copies of like elements' compounds, so a missing competing phase is likelier than usual.", "In our tests on ten oxides and oxychlorides of divalent Cu, the gap in r²SCAN with a U missed measured ones by 0.4 eV on average, and was from 1.0 too narrow to 0.4 too wide.", "r²SCAN+U can choose the wrong magnetic order, or give one to a crystal that really has none.", "Where Cu is beyond divalent, the gap and the moments can be false: r²SCAN with a U gave both to LaCuO₃, whose films are paramagnetic metals (Wang et al., arXiv:2504.07369, 2025)."], "caution": "The crystal's structure or ground state is in some doubt; see the notes after the results.", "values": {"filled_shells": {"Y 4d": {"electrons_per_atom": 1.2, "centre_eV": -3.25, "lower_mark_eV": -5.7, "upper_mark_eV": -1.4}, "Cu 3d": {"electrons_per_atom": 9.2, "centre_eV": -3.77, "lower_mark_eV": -5.5, "upper_mark_eV": -1.5}, "Fe 3d": {"electrons_per_atom": 5.7, "centre_eV": -5.4, "lower_mark_eV": -6.5, "upper_mark_eV": -1.5}, "O 2p": {"electrons_per_atom": 5.2, "centre_eV": -2.49, "lower_mark_eV": -5.3, "upper_mark_eV": -0.8}}, "shares_within_0.3_eV_of_the_valence_band_top_percent": {"O 2p": 73, "Cu 3d": 21, "Fe 3d": 1, "Y 4d": 1, "the rest": 4}, "shares_within_0.3_eV_of_the_conduction_band_bottom_percent": {"Cu 3d": 65, "O 2p": 19, "Fe 3d": 1, "Y 4d": 1, "the rest": 14}, "shares_of_the_highest_filled_state_percent": {"O 2p": 75, "Cu 3d": 21, "Y 4d": 1, "the rest": 3}, "shares_of_the_lowest_empty_state_percent": {"Cu 3d": 68, "O 2p": 15, "Fe 3d": 1, "Y 4d": 1, "the rest": 16}}, "structure": {"cell": {"a": 3.884, "c": 7.931}, "sites": [["Ra", "1a", 0, 0, 0], ["Y", "1a", 0, 0, 0.4708], ["Cu", "1b", 0.5, 0.5, 0.266], ["Fe", "1b", 0.5, 0.5, 0.7089], ["O", "1b", 0.5, 0.5, 0.942], ["O", "2c", 0.5, 0, 0.2885], ["O", "2c", 0.5, 0, 0.6433]], "relaxed_in": "r²SCAN+U (U = 3 eV on Cu and 2.5 eV on Fe)", "starting_structure": "a guess, made by putting other elements into another crystal's structure, with its cell estimated from like compounds, by learned potentials and a fit to DFT's volumes"}, "ground_state": {"method": "r²SCAN+U", "program": "our DFT code", "energy_above_hull_meV_per_atom": 0, "magnetic_order": "antiferromagnetic"}, "notes_on_the_results": {"notes": ["The remaining notes are on the crystal's structure and ground state.", "The electrons with a U may settle in several states, and this is the lowest that a search found in this cell."]}, "run_times": {"this_property": ["Our DFT code, r²SCAN+U single point with density of states, 2 runs (18 atoms, 5×5×5 k-mesh, 11×11×11 k-mesh for the density of states, spin-polarised): 3.3 to 3.9 min each on 16 vCPUs (Intel Xeon).", "Of these, the runs added for the analysis of the shells (methods run: r²SCAN+U) used 53 vCPU-minutes.", "Of these, the runs added for the analysis of the band edges (methods run: r²SCAN+U) used 63 vCPU-minutes.", "A calculation may also rest on runs that weren't added for it."]}}